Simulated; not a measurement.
{"reaction": "TeFCl → TeCl + F", "what": "Loss of F from chlorofluorotellurium as a radical, in the gas", "about": "Each species is calculated as one uncharged molecule in vacuum, in its lowest form found, whatever its form in a real solid, liquid or vapour. Molecules are chosen to fill series, and some have never been made.", "series": ["Loss of F from MFCl as a radical, in the gas", "Loss of X from TeClX as a radical, in the gas", "Loss of F from TeFZ as a radical, in the gas"], "method": {"program": "The DFT code, in Gaussian basis sets, with all electrons and scalar relativity (X2C).", "structures": "Shapes, conformers and spins were searched with the learned potential OrbMol-v2. The lowest few of each spin were then relaxed in PBE0-D3(BJ), which also gave the harmonic vibrations. That used x2c-TZVPPall on C and H, and the energies' basis on other atoms.", "energies": "Single points on those structures, each with a search for lower electronic states, in x2c-TZVPPall (quadruple zeta from K on) with added diffuse functions, and with no counterpoise correction. Open shells are unrestricted, and so is a singlet where that lowers it. Each species has the spin that is lowest in ωB97M-V, which is the main method. ωB97M(2) is a double hybrid.", "CCSD(T)": "On restricted Hartree–Fock orbitals, in x2c-TZVPPall, plus MP2's change on going to x2c-QZVPPall with added diffuse functions. Hf to Hg instead have cc-pwCVTZ-PP and cc-pwCVQZ-PP, with core potentials. The valence is correlated, with any shells just under it, and the rest is frozen. It isn't extrapolated to a complete basis.", "thermal_terms": "An ideal gas at 1 bar, of rigid rotors with PBE0-D3(BJ)'s unscaled harmonic vibrations. The entropy of modes under about 100 cm⁻¹ is damped by Grimme's formula. Only one conformer counts, so entropies and free energies of floppy molecules are rough. All the methods share these terms, and the spin–orbit shift.", "charges_and_bond_orders": "Intrinsic charges and spin populations come from the DFT code's own form of intrinsic atomic orbitals, and bond orders are Wiberg–Mayer indices in similar orbitals.", "spin_orbit_coupling": "Its shift is that of self-consistent two-component PBE0, in a triple-zeta basis with spin–orbit core potentials on heavy atoms. A light degenerate radical has its first-order lowering instead, and a free F, Cl or Br atom has its hydride's shift plus that lowering (an atom's from the DFT code's built-in PBE atom)."}, "check_against_measurements": "On 36 measured main-group bond enthalpies (nearly all to H, halogens or alkyls, and none of them to Ga or In), ωB97M-V is off by a mean of 10 kJ/mol (3.1%), and passes the marks that were set beforehand. Its changes between like molecules are 18% off, and 40 of the 40 clear ones have the right sign. The other methods' mean errors are PBE0-D3(BJ) 4.7% on 39, r²SCAN-D4 5.4% on 39, ωB97M(2) 3.3%, CCSD(T) 3.3% on 38. Cases that the two ωB97M functionals were probably fitted to don't count for those.", "check_of_the_search": "Of 139 random reactions that were searched again, with 2.5 times the effort and other random starts, 0 of 263 species and 2 of 32 saddles came out over 4 kJ/mol lower. The largest fall in a barrier was 41 kJ/mol (13%). The reaction enthalpies moved by a mean of 0.1 kJ/mol (0.04%). That leaves out 1 whose repeat hadn't ended.", "doubts": ["TeCl has a degenerate ground state, whose spin–orbit lowering (about 22 kJ/mol to first order) is treated only roughly, and may be missed in part or wholly. Every method shares that error."], "products_less_reactants": {"enthalpy_at_298_K_kJ_per_mol": {"ωB97M-V": 341.3, "PBE0-D3(BJ)": 334.3, "r²SCAN-D4": 344.1, "ωB97M(2)": 343.4, "CCSD(T)": 336.4}, "agreement": "The 5 values agree on its sign. They span 10 kJ/mol, or 3% of ωB97M-V's.", "its_parts_kJ_per_mol": {"ωB97M-V electronic energy": 367.7, "spin–orbit shift": -25.0, "PBE0-D3(BJ) zero-point energy": -4.8, "heating to 298 K": 3.3}, "PBE0-D3(BJ)_entropy_at_298_K_J_per_mol_K": 113, "ωB97M-V_Gibbs_energy_at_1_bar_kJ_per_mol": {"298 K": 308, "500 K": 284, "700 K": 261}, "D3(BJ)_dispersion's_part_of_PBE0's_value_kJ_per_mol": 1.9}, "the_broken_bond_in_PBE0-D3(BJ)": {"ligand": "F", "distances_Å": {"Te–F": 1.899}, "bond_order": 0.67, "relaxed_force_constant_N_per_m": 386, "ligand's_intrinsic_charge_e": -0.55, "ligand's_Bader_charge_e": -0.67, "electronic_energy_to_part_the_unrelaxed_fragments_kJ_per_mol": 360, "their_relaxation_afterwards_kJ_per_mol": {"the rest": 0, "the ligand": 0}}, "ceilings_on_the_rate": {"method": "A rough ceiling, as no path was searched: the equilibrium constant, times the rate at which the two products would rejoin if every collision of hard spheres 5 Å across did so, and at most kT/h. A barrier to rejoining, a change of spin or the need to line up makes the real rate lower, perhaps by powers of ten. It's the forward rate alone, in the high-pressure limit, so a small molecule at a reactor's pressure can be far slower, and a surface far faster. The rates aren't checked against measurements, and an error of 10 kJ/mol changes one 8-fold at 300 °C. The methods share their entropies, whose error can be tenfold too, and isn't in the spread.", "200 °C": {"log10_of_the_rate_per_s": {"ωB97M-V": -21.8, "PBE0-D3(BJ)": -21.0, "r²SCAN-D4": -22.1, "ωB97M(2)": -22.0, "CCSD(T)": -21.2}, "spread_across_methods_in_powers_of_ten": 1.1, "in_ωB97M-V": {"set_by": "the products' parting", "ΔH_kJ_per_mol": 342, "log10_of_the_prefactor_of_exp(−ΔH/RT)_per_s": 16.0}}, "300 °C": {"log10_of_the_rate_per_s": {"ωB97M-V": -15.2, "PBE0-D3(BJ)": -14.6, "r²SCAN-D4": -15.5, "ωB97M(2)": -15.4, "CCSD(T)": -14.8}, "spread_across_methods_in_powers_of_ten": 0.9, "in_ωB97M-V": {"set_by": "the products' parting", "ΔH_kJ_per_mol": 343, "log10_of_the_prefactor_of_exp(−ΔH/RT)_per_s": 16.0}}, "400 °C": {"log10_of_the_rate_per_s": {"ωB97M-V": -10.6, "PBE0-D3(BJ)": -10.0, "r²SCAN-D4": -10.8, "ωB97M(2)": -10.8, "CCSD(T)": -10.2}, "spread_across_methods_in_powers_of_ten": 0.8, "in_ωB97M-V": {"set_by": "the products' parting", "ΔH_kJ_per_mol": 343, "log10_of_the_prefactor_of_exp(−ΔH/RT)_per_s": 16.0}}}, "species": [{"species": "TeFCl", "name": "chlorofluorotellurium", "formula": "ClFTe", "spin": "singlet", "starts_relaxed": {"by the learned potential": 8, "by DFT, until clearly higher": 3}, "in_PBE0-D3(BJ)": {"bonds_to_the_centre": [{"ligand": "F", "count": 1, "distances_Å": {"Te–F": 1.899}, "bond_order": 0.67, "relaxed_force_constant_N_per_m": 386, "ligand's_intrinsic_charge_e": -0.55}, {"ligand": "Cl", "count": 1, "distances_Å": {"Te–Cl": 2.306}, "bond_order": 0.95, "relaxed_force_constant_N_per_m": 251, "ligand's_intrinsic_charge_e": -0.29}], "angles_degrees": {"Cl–Te–F": [97]}, "centre's_charge_e": {"intrinsic": 0.84, "Bader": 1.11}, "dipole_moment_D": 2.22, "highest_filled_level_eV": -6.67, "orbital_gap_eV": 3.94, "zero_point_energy_kJ_per_mol": 7.1, "entropy_at_298_K_J_per_mol_K": 298, "strongest_harmonic_infrared_bands_[cm⁻¹,km/mol]": [[171, 3], [393, 36], [631, 76]], "atoms_Å": "Te 0.000 0.000 0.000; F 0.898 -1.530 0.678; Cl -2.093 -0.549 0.797"}}, {"species": "TeCl", "name": "tellurium monochloride", "formula": "ClTe", "spin": "doublet", "⟨S²⟩_in_ωB97M-V": 0.753, "starts_relaxed": {"by the learned potential": 8, "by DFT, until clearly higher": 1}, "in_PBE0-D3(BJ)": {"bonds_to_the_centre": [{"ligand": "Cl", "count": 1, "distances_Å": {"Te–Cl": 2.31}, "bond_order": 1.04, "relaxed_force_constant_N_per_m": 254, "ligand's_intrinsic_charge_e": -0.27}], "centre's_charge_e": {"intrinsic": 0.27, "Bader": 0.44}, "centre's_intrinsic_spin_population": 0.92, "dipole_moment_D": 1.35, "highest_filled_level_eV": -6.43, "orbital_gap_eV": 2.1, "zero_point_energy_kJ_per_mol": 2.4, "entropy_at_298_K_J_per_mol_K": 253, "strongest_harmonic_infrared_bands_[cm⁻¹,km/mol]": [[394, 27]], "atoms_Å": "Te 0.000 0.000 0.000; Cl -0.025 -2.109 0.943"}}, {"species": "F", "name": "fluorine atom", "formula": "F", "smiles": "[F]", "spin": "doublet", "⟨S²⟩_in_ωB97M-V": 0.752}], "run_times": ["search over shapes, conformers and spins, with the learned potential OrbMol-v2, 2 runs (2 to 3 atoms): 8 to 11 s each on 4 vCPUs (AMD EPYC).", "PBE0-D3(BJ) relaxations and vibrations, in the DFT code, 3 runs (1 to 3 atoms): 4 to 74 s each on 4 vCPUs (AMD EPYC).", "single points in four functionals, with PBE0's charges and bond orders, in the DFT code, 3 runs (1 to 3 atoms): 3 to 46 s each on 4 vCPUs (AMD EPYC).", "PBE0 single points without and with spin–orbit coupling, in the DFT code, 3 runs (2 to 3 atoms): 3 to 13 s each on 4 vCPUs (AMD EPYC).", "CCSD(T) in a triple-zeta basis, and MP2 in a quadruple-zeta one, in the DFT code (3 atoms): 8 s on 8 vCPUs (AMD EPYC).", "CCSD(T) in a triple-zeta basis, and MP2 in a quadruple-zeta one, in the DFT code, 2 runs (1 to 2 atoms): 4 to 16 s each on 4 vCPUs (AMD EPYC).", "PBE0-D3(BJ) single points of the two unrelaxed fragments, in the DFT code (2 atoms): 8 s on 4 vCPUs (AMD EPYC)."]}